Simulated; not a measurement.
{"formula": "Sr2MgZn4Ge3", "space_group": "P-4m2", "property": "orbital make-up of the electronic states", "method": {"name": "r²SCAN, with Löwdin's projections of the states", "program": "our DFT code", "known_error": "In our tests on 61 crystals, our DFT code and VASP agreed within 0.05 eV on a centre and 1 point on a share nine times in ten, but another choice of orbitals often changes a share by 10 to 60% of itself, and typically moves a centre by 0.1 eV, or by 0.3 for an early metal's d and 0.7 for a metal's p."}, "notes": ["Our DFT code projects the states on free atoms' orbitals, made orthogonal by Löwdin's method, and our own script averages over energy, so counts and shares are approximate.", "A shell's centre is the mean energy of the middle 80% of its filled states, over all its element's atoms, and its marks are the means around their 10% and 90% points. Its count includes its share of the bonds, so a formally empty shell has one too.", "In our tests against measurement (in arXiv:1505.05245 and arXiv:2007.11150), r²SCAN put the d states of Zn and Cd 1.6 to 3.2 eV too high.", "Energies are from the Fermi level, and states are counted down to −17 eV. A shell may have gaps between its marks, so its centre is a mean and needn't be a level. Weight in a distant band can pull a mark far out, and the centre too.", "Densities of states are of both spins, and are converged to about 5%, except beside narrow peaks and in dips. Those at the Fermi level are averaged over about 0.1 eV, so beside a steep edge they take in its tail.", "The rest of the states lies in shells that aren't named, such as most elements' outer s, or in no orbital, as between the atoms. Most metals' empty p shells aren't projected on, so their neighbours' counts and shares take in part of that weight.", "The empty d shell of Sr is projected on for the shares, and not for the counts.", "The d shell of Sr is wide enough to take in part of the neighbours' states, so its weight at the Fermi level can be too high."], "structure": {"cell": {"a": 4.301, "c": 11.121}, "sites": [["Sr", "2g", 0, 0.5, 0.2631], ["Mg", "1a", 0, 0, 0], ["Zn", "1c", 0.5, 0.5, 0.5], ["Zn", "1d", 0, 0, 0.5], ["Zn", "2g", 0, 0.5, 0.8572], ["Ge", "1b", 0.5, 0.5, 0], ["Ge", "2g", 0, 0.5, 0.6312]], "relaxed_in": "r²SCAN", "starting_structure": "a calculated one from the Alexandria database"}, "values": {"filled_shells": {"Zn 3d": {"electrons_per_atom": 10.0, "centre_eV": -7.68, "lower_mark_eV": -7.9, "upper_mark_eV": -7.4}, "Ge 4s": {"electrons_per_atom": 1.7, "centre_eV": -8.71, "lower_mark_eV": -10.2, "upper_mark_eV": -3.9}, "Ge 4p": {"electrons_per_atom": 4.1, "centre_eV": -2.76, "lower_mark_eV": -5.8, "upper_mark_eV": -0.8}}, "states_at_the_fermi_level_per_eV_per_atom": 0.21, "mean_states_per_eV_per_atom_in_ranges_from_the_fermi_level": {"−1.5 to 0 eV": 0.34, "−0.3 to 0 eV": 0.27, "0 to 0.3 eV": 0.18, "0 to 1.5 eV": 0.26}, "shares_at_the_fermi_level_percent": {"Ge 4p": 38, "Sr 4d": 27, "Ge 4s": 2, "Zn 3d": 2, "the rest": 31}, "states_at_the_fermi_level_per_eV_per_atom_of_its_element": {"Sr 4d": 0.29, "Zn 3d": 0.009, "Ge 4s": 0.017, "Ge 4p": 0.27}}, "ground_state": {"method": "r²SCAN", "program": "our DFT code", "energy_above_hull_meV_per_atom": 50, "magnetic_order": "none"}, "notes_on_the_results": {"notes": ["Within 1.5 eV of the Fermi level the density of states, per eV and atom and averaged over about 0.1 eV, is highest (0.50) at +1.30 eV. Within 1.5 eV of the Fermi level it is lowest (0.14) at +0.65 eV."]}, "run_times": {"this_property": ["Our DFT code, r²SCAN single point with density of states, 2 runs (10 atoms, 256 k-points, 1,350-point k-mesh for the density of states): 28 to 29 s each on 16 vCPUs (AMD EPYC).", "Of these, the runs added for the analysis of the shells (methods run: r²SCAN) used 7.7 vCPU-minutes.", "Of these, the runs added for the analysis of the Fermi level (methods run: r²SCAN) used 7.5 vCPU-minutes.", "A calculation may also rest on runs that weren't added for it."]}}